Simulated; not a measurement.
{"formula": "MgNbRuIn", "space_group": "F-43m", "property": "effective masses", "method": {"name": "r²SCAN without spin–orbit coupling or phonons, as the bare bands' conductivity masses, averaged over each edge's carriers at 300 K", "program": "The DFT code and BoltzTraP2 26.3.1", "known_error": "We have no test on the edges of a gap that may lie between d levels, whose masses depend strongly on the functional."}, "notes": ["The distance to the next band is the least at one k-point, among the states within 0.1 eV of the edge.", "Spin–orbit coupling splits a degenerate valence top, and in our tests on nine cubic crystals made the holes' density-of-states mass 1.8 times lighter.", "The remaining notes are on the crystal's structure and ground state.", "In an intermetallic compound, boride, carbide or silicide of a transition metal, the gap in r²SCAN can be too wide as well as too narrow."], "structure": {"cell": {"a": 6.46}, "sites": [["Mg", "4a", 0, 0, 0], ["Nb", "4c", 0.25, 0.25, 0.25], ["Ru", "4b", 0.5, 0.5, 0.5], ["In", "4d", 0.75, 0.75, 0.75]], "relaxed_in": "r²SCAN", "starting_structure": "a calculated one from the Open Quantum Materials Database"}, "values": {"electron_mass_mₑ": 0.56, "electron_density_of_states_mass_mₑ": 1.2, "effective_density_of_conduction_states_at_300_K_per_cm3": 3.2e+19, "conduction_bottom_at": "X", "distance_to_the_next_conduction_band_eV": 0.25, "hole_mass_mₑ": 0.62, "hole_density_of_states_mass_mₑ": 2.6, "effective_density_of_valence_states_at_300_K_per_cm3": 1e+20, "valence_top_at": "L", "distance_to_the_next_valence_band_eV": 0.0}, "ground_state": {"method": "r²SCAN", "program": "dft", "energy_above_hull_meV_per_atom": 70, "magnetic_order": "none"}, "notes_on_the_results": {"notes": ["Two bands meet at the valence top, to within 5 meV."]}, "run_times": {"this_property": ["r²SCAN single point with band energies, 6 runs (4 atoms, 7×7×7 k-mesh): from 6 s (bands at 35 k-points) to 16 s (bands at 320 k-points) on 4 vCPUs (AMD EPYC), summing to 65 s.", "BoltzTraP2, band interpolation and Boltzmann transport (4 atoms, 4 bands, 500 irreducible k-points): 29 s on 4 vCPUs (Intel Xeon).", "Together these used 6.3 vCPU-minutes."]}}